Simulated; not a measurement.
{"series": "A free film of anatase (I4₁/amd) TiO2 with (001) faces, 6 layers of cations thick, in a 2×2 cell, at its crystal's own lattice, with n × (H2O taken up) on each face of the cell", "what_changes": "the number n", "about": "These values are gathered from the members' own records, and the series may have further members that aren't given here. A pair of members is compared in the methods that have both. The methods disagree on it if two put it in opposite orders, each by more than any stated margin, and it's otherwise too close to tell if one is within that margin. Signs are counted likewise. A percentage is null where the mean size is within the margin. Agreement between methods doesn't show that they're right.", "quantities": [{"quantity": "the mean surface energy of its two faces, against free H2O at 0 K, in J/m²", "methods_and_checks": ["Single points, in VASP unless another code is named, on r²SCAN+rVV10 structures that the learned potential PET-MAD searched, at 0 K with static nuclei. One-shot HSE06 is HSE06's energy and levels on r²SCAN+rVV10's orbitals, without self-consistency. r²SCAN+rVV10's adsorption energies of water, with no vibrations, against 10 heats measured on oxides' powders: 39% off on average (our mark is 25%), and 10 are too large in size; the changes between them are 59% off (mark 50%), and 26 of 33 go the right way. This missed our marks. r²SCAN+rVV10's adsorption energies of water and ammonia, with no vibrations, against 6 from thermal desorption off single faces of TiO2 and MgO: 24% off on average (our mark is 25%), and 5 are too large in size; the changes between them are 40% off (mark 50%), and 6 of 6 go the right way. This met our marks. r²SCAN+rVV10's surface energies with water, against 7 measured on powders: 62% off on average (our mark is 25%), and 0 are too large in size; the changes between them are 92% off (mark 50%), and 13 of 17 go the right way. This missed our marks. A search with twice the effort, from another seed, found a lower form, by over 0.02 J/m², in 3 of 34 films with an ending or moved ions that keep their phase. The largest gain was 0.09 J/m², or 8% of their mean surface energy. The records give the forms so found, but a film with no such start may have missed as much."], "members": [{"member": "n = 1", "r²SCAN+rVV10": 0.964, "r²SCAN": 0.801, "PBEsol": 0.709, "LDA": 0.845, "one-shot HSE06": 0.703}, {"member": "n = 3", "r²SCAN+rVV10": 0.234, "r²SCAN": 0.166, "PBEsol": 0.114, "LDA": 0.016, "one-shot HSE06": 0.216}, {"member": "n = 6", "note": "Some of its molecules are on no cation, and its levels depend on how those are turned, so they aren't compared.", "r²SCAN+rVV10": -0.502, "r²SCAN": -0.458, "PBEsol": -0.54, "LDA": -0.942, "one-shot HSE06": -0.272}, {"member": "n = 8", "note": "Some of its molecules are on no cation, and its levels depend on how those are turned, so they aren't compared.", "r²SCAN+rVV10": -0.995, "r²SCAN": -0.886, "PBEsol": -1.034, "LDA": -1.639, "one-shot HSE06": -0.628}], "agreement": {"margin": 0.02, "all methods": {"on_each_member's_sign": {"agree": 3, "disagree": 0, "too_close_to_tell": 1}, "on_each_pair's_order": {"agree": 6, "disagree": 0}}, "r²SCAN against r²SCAN+rVV10": {"on_each_member's_sign": {"agree": 4, "disagree": 0}, "on_each_pair's_order": {"agree": 6, "disagree": 0}, "mean_difference": -0.0195, "mean_absolute_difference_as_percent_of_the_mean_size": 14.2, "mean_absolute_difference_in_changes_between_members_as_percent_of_their_mean_size": 14.0}, "PBEsol against r²SCAN+rVV10": {"on_each_member's_sign": {"agree": 4, "disagree": 0}, "on_each_pair's_order": {"agree": 6, "disagree": 0}, "mean_difference": -0.113, "mean_absolute_difference_as_percent_of_the_mean_size": 16.8, "mean_absolute_difference_in_changes_between_members_as_percent_of_their_mean_size": 11.1}, "LDA against r²SCAN+rVV10": {"on_each_member's_sign": {"agree": 3, "disagree": 0, "too_close_to_tell": 1}, "on_each_pair's_order": {"agree": 6, "disagree": 0}, "mean_difference": -0.355, "mean_absolute_difference_as_percent_of_the_mean_size": 52.7, "mean_absolute_difference_in_changes_between_members_as_percent_of_their_mean_size": 27.2}, "one-shot HSE06 against r²SCAN+rVV10": {"on_each_member's_sign": {"agree": 4, "disagree": 0}, "on_each_pair's_order": {"agree": 6, "disagree": 0}, "mean_difference": 0.0795, "mean_absolute_difference_as_percent_of_the_mean_size": 32.5, "mean_absolute_difference_in_changes_between_members_as_percent_of_their_mean_size": 32.2}}}, {"quantity": "the film's energy over the compound's usual crystal, against free H2O at 0 K, in meV per cation", "methods_and_checks": ["Single points, in VASP unless another code is named, on r²SCAN+rVV10 structures that the learned potential PET-MAD searched, at 0 K with static nuclei. One-shot HSE06 is HSE06's energy and levels on r²SCAN+rVV10's orbitals, without self-consistency. r²SCAN+rVV10's adsorption energies of water, with no vibrations, against 10 heats measured on oxides' powders: 39% off on average (our mark is 25%), and 10 are too large in size; the changes between them are 59% off (mark 50%), and 26 of 33 go the right way. This missed our marks. r²SCAN+rVV10's adsorption energies of water and ammonia, with no vibrations, against 6 from thermal desorption off single faces of TiO2 and MgO: 24% off on average (our mark is 25%), and 5 are too large in size; the changes between them are 40% off (mark 50%), and 6 of 6 go the right way. This met our marks. r²SCAN+rVV10's surface energies with water, against 7 measured on powders: 62% off on average (our mark is 25%), and 0 are too large in size; the changes between them are 92% off (mark 50%), and 13 of 17 go the right way. This missed our marks. A search with twice the effort, from another seed, found a lower form, by over 0.02 J/m², in 3 of 34 films with an ending or moved ions that keep their phase. The largest gain was 0.09 J/m², or 8% of their mean surface energy. The records give the forms so found, but a film with no such start may have missed as much."], "members": [{"member": "n = 1", "r²SCAN+rVV10": 281.3, "r²SCAN": 194.8, "PBEsol": 146.7, "LDA": 214.5, "one-shot HSE06": 117.9}, {"member": "n = 3", "r²SCAN+rVV10": 65.0, "r²SCAN": 6.8, "PBEsol": -29.7, "LDA": -31.1, "one-shot HSE06": -26.5}, {"member": "n = 6", "note": "Some of its molecules are on no cation, and its levels depend on how those are turned, so they aren't compared.", "r²SCAN+rVV10": -153.2, "r²SCAN": -178.3, "PBEsol": -223.5, "LDA": -315.1, "one-shot HSE06": -171.1}, {"member": "n = 8", "note": "Some of its molecules are on no cation, and its levels depend on how those are turned, so they aren't compared.", "r²SCAN+rVV10": -299.4, "r²SCAN": -305.1, "PBEsol": -369.8, "LDA": -521.6, "one-shot HSE06": -276.8}], "agreement": {"margin": 3.0, "all methods": {"on_each_member's_sign": {"agree": 3, "disagree": 1}, "on_each_pair's_order": {"agree": 6, "disagree": 0}}, "r²SCAN against r²SCAN+rVV10": {"on_each_member's_sign": {"agree": 4, "disagree": 0}, "on_each_pair's_order": {"agree": 6, "disagree": 0}, "mean_difference": -43.9, "mean_absolute_difference_as_percent_of_the_mean_size": 22.0, "mean_absolute_difference_in_changes_between_members_as_percent_of_their_mean_size": 14.1}, "PBEsol against r²SCAN+rVV10": {"on_each_member's_sign": {"agree": 3, "disagree": 1}, "on_each_pair's_order": {"agree": 6, "disagree": 0}, "mean_difference": -92.5, "mean_absolute_difference_as_percent_of_the_mean_size": 46.3, "mean_absolute_difference_in_changes_between_members_as_percent_of_their_mean_size": 11.1}, "LDA against r²SCAN+rVV10": {"on_each_member's_sign": {"agree": 3, "disagree": 1}, "on_each_pair's_order": {"agree": 6, "disagree": 0}, "mean_difference": -137.0, "mean_absolute_difference_as_percent_of_the_mean_size": 68.5, "mean_absolute_difference_in_changes_between_members_as_percent_of_their_mean_size": 27.1}, "one-shot HSE06 against r²SCAN+rVV10": {"on_each_member's_sign": {"agree": 3, "disagree": 1}, "on_each_pair's_order": {"agree": 6, "disagree": 0}, "mean_difference": -62.6, "mean_absolute_difference_as_percent_of_the_mean_size": 37.0, "mean_absolute_difference_in_changes_between_members_as_percent_of_their_mean_size": 32.2}}}, {"quantity": "the film's gap, in eV", "methods_and_checks": ["Single points, in VASP unless another code is named, on r²SCAN+rVV10 structures that the learned potential PET-MAD searched, at 0 K with static nuclei. One-shot HSE06 is HSE06's energy and levels on r²SCAN+rVV10's orbitals, without self-consistency. The crystals' ionisation energies in HSE06, one-shot or self-consistent, against 9 from photoemission on oxides and GaN: 7% off on average (our mark is 10%), and 3 are too large in size; the changes between them are 71% off (mark 50%), and 24 of 27 go the right way. This missed our marks. A search with twice the effort, from another seed, found a lower form, by over 0.02 J/m², in 3 of 34 films with an ending or moved ions that keep their phase. The largest gain was 0.09 J/m², or 8% of their mean surface energy. The records give the forms so found, but a film with no such start may have missed as much. With hydrogen on the faces, the levels depend on which of several nearly tied arrangements is lowest. In 33 of our first 94 watered films with several forms, those within 0.1 eV of each other differed by over 0.5 eV in the vacuum's step, and by up to 1.9 eV, or 30% of an ionisation energy. One-shot gaps are wider than self-consistent ones by 10% in TiO2, 32% in CeO2, and within 5% of them in our other compounds that had both."], "members": [{"member": "n = 1", "r²SCAN+rVV10": 2.52, "one-shot HSE06": 4.04}, {"member": "n = 3", "r²SCAN+rVV10": 2.54, "one-shot HSE06": 4.09}, {"member": "n = 6", "note": "Some of its molecules are on no cation, and its levels depend on how those are turned, so they aren't compared."}, {"member": "n = 8", "note": "Some of its molecules are on no cation, and its levels depend on how those are turned, so they aren't compared."}], "agreement": {"margin": 0.05, "one-shot HSE06 against r²SCAN+rVV10": {"on_each_member's_sign": {"agree": 2, "disagree": 0}, "on_each_pair's_order": {"agree": 0, "disagree": 0, "too_close_to_tell": 1}, "mean_difference": 1.53, "mean_absolute_difference_as_percent_of_the_mean_size": 60.7, "mean_absolute_difference_in_changes_between_members_as_percent_of_their_mean_size": null}}}, {"quantity": "the crystal's ionisation energy through the film's faces, as their mean, in eV", "methods_and_checks": ["Single points, in VASP unless another code is named, on r²SCAN+rVV10 structures that the learned potential PET-MAD searched, at 0 K with static nuclei. One-shot HSE06 is HSE06's energy and levels on r²SCAN+rVV10's orbitals, without self-consistency. The crystals' ionisation energies in HSE06, one-shot or self-consistent, against 9 from photoemission on oxides and GaN: 7% off on average (our mark is 10%), and 3 are too large in size; the changes between them are 71% off (mark 50%), and 24 of 27 go the right way. This missed our marks. A search with twice the effort, from another seed, found a lower form, by over 0.02 J/m², in 3 of 34 films with an ending or moved ions that keep their phase. The largest gain was 0.09 J/m², or 8% of their mean surface energy. The records give the forms so found, but a film with no such start may have missed as much. With hydrogen on the faces, the levels depend on which of several nearly tied arrangements is lowest. In 33 of our first 94 watered films with several forms, those within 0.1 eV of each other differed by over 0.5 eV in the vacuum's step, and by up to 1.9 eV, or 30% of an ionisation energy. One-shot gaps are wider than self-consistent ones by 10% in TiO2, 32% in CeO2, and within 5% of them in our other compounds that had both."], "members": [{"member": "n = 1", "r²SCAN+rVV10": 7.09, "one-shot HSE06": 7.78}, {"member": "n = 3", "r²SCAN+rVV10": 7.13, "one-shot HSE06": 7.82}, {"member": "n = 6", "note": "Some of its molecules are on no cation, and its levels depend on how those are turned, so they aren't compared."}, {"member": "n = 8", "note": "Some of its molecules are on no cation, and its levels depend on how those are turned, so they aren't compared."}], "agreement": {"margin": 0.05, "one-shot HSE06 against r²SCAN+rVV10": {"on_each_member's_sign": {"agree": 2, "disagree": 0}, "on_each_pair's_order": {"agree": 0, "disagree": 0, "too_close_to_tell": 1}, "mean_difference": 0.69, "mean_absolute_difference_as_percent_of_the_mean_size": 9.7, "mean_absolute_difference_in_changes_between_members_as_percent_of_their_mean_size": null}}}, {"quantity": "the energy of the change from the bare film, against free H2O at 0 K, in eV for each (H2O taken up)", "methods_and_checks": ["Single points, in VASP unless another code is named, on r²SCAN+rVV10 structures that the learned potential PET-MAD searched, at 0 K with static nuclei. One-shot HSE06 is HSE06's energy and levels on r²SCAN+rVV10's orbitals, without self-consistency. r²SCAN+rVV10's adsorption energies of water, with no vibrations, against 10 heats measured on oxides' powders: 39% off on average (our mark is 25%), and 10 are too large in size; the changes between them are 59% off (mark 50%), and 26 of 33 go the right way. This missed our marks. r²SCAN+rVV10's adsorption energies of water and ammonia, with no vibrations, against 6 from thermal desorption off single faces of TiO2 and MgO: 24% off on average (our mark is 25%), and 5 are too large in size; the changes between them are 40% off (mark 50%), and 6 of 6 go the right way. This met our marks. r²SCAN+rVV10's surface energies with water, against 7 measured on powders: 62% off on average (our mark is 25%), and 0 are too large in size; the changes between them are 92% off (mark 50%), and 13 of 17 go the right way. This missed our marks. A search with twice the effort, from another seed, found a lower form, by over 0.02 J/m², in 3 of 34 films with an ending or moved ions that keep their phase. The largest gain was 0.09 J/m², or 8% of their mean surface energy. The records give the forms so found, but a film with no such start may have missed as much."], "members": [{"member": "n = 1", "r²SCAN+rVV10": -1.408, "r²SCAN": -1.341, "PBEsol": -1.39, "LDA": -1.72, "one-shot HSE06": -1.357}, {"member": "n = 3", "r²SCAN+rVV10": -1.334, "r²SCAN": -1.199, "PBEsol": -1.169, "LDA": -1.556, "one-shot HSE06": -1.03}, {"member": "n = 6", "note": "Some of its molecules are on no cation, and its levels depend on how those are turned, so they aren't compared.", "r²SCAN+rVV10": -1.104, "r²SCAN": -0.97, "PBEsol": -0.972, "LDA": -1.346, "one-shot HSE06": -0.804}, {"member": "n = 8", "note": "Some of its molecules are on no cation, and its levels depend on how those are turned, so they aren't compared.", "r²SCAN+rVV10": -1.047, "r²SCAN": -0.918, "PBEsol": -0.949, "LDA": -1.319, "one-shot HSE06": -0.762}], "agreement": {"margin": 0.03, "all methods": {"on_each_member's_sign": {"agree": 4, "disagree": 0}, "on_each_pair's_order": {"agree": 5, "disagree": 0, "too_close_to_tell": 1}}, "r²SCAN against r²SCAN+rVV10": {"on_each_member's_sign": {"agree": 4, "disagree": 0}, "on_each_pair's_order": {"agree": 6, "disagree": 0}, "mean_difference": 0.116, "mean_absolute_difference_as_percent_of_the_mean_size": 9.5, "mean_absolute_difference_in_changes_between_members_as_percent_of_their_mean_size": 15.9}, "PBEsol against r²SCAN+rVV10": {"on_each_member's_sign": {"agree": 4, "disagree": 0}, "on_each_pair's_order": {"agree": 5, "disagree": 0, "too_close_to_tell": 1}, "mean_difference": 0.103, "mean_absolute_difference_as_percent_of_the_mean_size": 8.4, "mean_absolute_difference_in_changes_between_members_as_percent_of_their_mean_size": 36.2}, "LDA against r²SCAN+rVV10": {"on_each_member's_sign": {"agree": 4, "disagree": 0}, "on_each_pair's_order": {"agree": 5, "disagree": 0, "too_close_to_tell": 1}, "mean_difference": -0.262, "mean_absolute_difference_as_percent_of_the_mean_size": 21.4, "mean_absolute_difference_in_changes_between_members_as_percent_of_their_mean_size": 22.8}, "one-shot HSE06 against r²SCAN+rVV10": {"on_each_member's_sign": {"agree": 4, "disagree": 0}, "on_each_pair's_order": {"agree": 6, "disagree": 0}, "mean_difference": 0.235, "mean_absolute_difference_as_percent_of_the_mean_size": 19.2, "mean_absolute_difference_in_changes_between_members_as_percent_of_their_mean_size": 58.9}}}, {"quantity": "the mean surface stress, in N/m", "methods_and_checks": ["Single points, in VASP unless another code is named, on r²SCAN+rVV10 structures that the learned potential PET-MAD searched, at 0 K with static nuclei. One-shot HSE06 is HSE06's energy and levels on r²SCAN+rVV10's orbitals, without self-consistency. It hasn't been checked against measurements. A search with twice the effort, from another seed, found a lower form, by over 0.02 J/m², in 3 of 34 films with an ending or moved ions that keep their phase. The largest gain was 0.09 J/m², or 8% of their mean surface energy. The records give the forms so found, but a film with no such start may have missed as much."], "members": [{"member": "n = 1", "r²SCAN+rVV10": 1.11}, {"member": "n = 3", "r²SCAN+rVV10": 1.05}, {"member": "n = 6", "note": "Some of its molecules are on no cation, and its levels depend on how those are turned, so they aren't compared.", "r²SCAN+rVV10": 0.51}, {"member": "n = 8", "note": "Some of its molecules are on no cation, and its levels depend on how those are turned, so they aren't compared.", "r²SCAN+rVV10": 0.55}]}]}